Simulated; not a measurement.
{"formula": "GaTe", "space_group": "P6_3/mmc", "property": "Seebeck coefficient against doping and temperature", "of": {"carriers": "electrons"}, "method": {"name": "Boltzmann equation at a constant relaxation time, on r²SCAN's bands with spin–orbit coupling and without rVV10", "program": "The DFT code and BoltzTraP2 26.3.1", "known_error": "In our tests on 18 doped crystals with gaps under 1 eV in r²SCAN, it missed 76 measured coefficients by 24 μV/K in the median, and nine in ten by under 100. Our checks add no k-points between the lines that a note describes, so a value can occasionally be off by several times what they show, above all where many bands cross near an edge, as in a supercell."}, "notes": ["Each mass is that of one parabolic band with as many electrons and the same conductivity or Seebeck coefficient. Those are of the electrons alone, and count the undoped crystal's own among them.", "The values without an axis are for grains of all orientations side by side.", "While one sign of carrier conducts, the coefficient depends on how the relaxation time changes with energy, and not on its length. The second set of values has scattering in proportion to the density of states, which in doped crystals missed measurements by more, nearly always falling short, and sometimes had the wrong sign.", "The highest power factor is sought among the dopings of 10¹⁷ to 10²¹ per cm³ that give the coefficient the carriers' own sign, and leave the Fermi level within 0.5 eV of the gap.", "Doping only moves the Fermi level in the static crystal's bands, which is crude at 10²¹ per cm³. Phonon drag and polarons are left out, and whether the crystal can be so doped or so heated isn't calculated.", "The remaining notes are on the crystal's structure and ground state.", "Without spin–orbit coupling, a narrow gap in r²SCAN+rVV10 of a compound of Sb, Te, Hg or Tl can be too wide as well as too narrow."], "caution": "Some of these results are doubtful; see the notes after them.", "values": {"net_doping_per_cm3": [1e+18, 1e+19, 1e+20, 1e+21], "seebeck_coefficient_microvolt_per_K": {"300 K": [-428, -236, -82, null], "600 K": [-426, -323, -144, null], "900 K": [-131, -325, -188, -62]}, "seebeck_coefficient_with_scattering_by_density_of_states_microvolt_per_K": {"300 K": [-382, -192, -53, null], "600 K": [-310, -273, -103, null], "900 K": [8, -243, -139, -8]}, "seebeck_coefficient_by_axis_microvolt_per_K": {"a": {"300 K": [-428, -236, -83, null], "600 K": [-476, -324, -146, null], "900 K": [-286, -354, -192, -70]}, "c": {"300 K": [-428, -236, -81, null], "600 K": [-327, -319, -140, null], "900 K": [60, -265, -177, null]}}, "conductivity_over_relaxation_time_1e18_per_ohm_m_s": {"300 K": [0.1, 1.0, 9.5, null], "600 K": [0.11, 0.96, 9.2, null], "900 K": [0.46, 1.0, 8.8, 65]}, "conductivity_over_relaxation_time_by_axis_1e18_per_ohm_m_s": {"a": {"300 K": [0.1, 1.0, 9.9, null], "600 K": [0.11, 1.0, 9.6, null], "900 K": [0.38, 1.0, 9.3, 77]}, "c": {"300 K": [0.093, 0.92, 8.8, null], "600 K": [0.11, 0.88, 8.4, null], "900 K": [0.62, 0.97, 7.8, null]}}, "undoped_seebeck_coefficient_microvolt_per_K": {"300 K": null, "600 K": -53, "900 K": -62}, "undoped_seebeck_coefficient_with_scattering_by_density_of_states_microvolt_per_K": {"300 K": 343, "600 K": 131, "900 K": 65}, "undoped_seebeck_coefficient_by_axis_microvolt_per_K": {"a": {"300 K": -437, "600 K": -294, "900 K": -237}, "c": {"300 K": 370, "600 K": 183, "900 K": 124}}, "undoped_conductivity_over_relaxation_time_1e18_per_ohm_m_s": {"300 K": 0.00029, "600 K": 0.059, "900 K": 0.45}, "undoped_conductivity_over_relaxation_time_by_axis_1e18_per_ohm_m_s": {"a": {"300 K": 0.00021, "600 K": 0.044, "900 K": 0.35}, "c": {"300 K": 0.00045, "600 K": 0.09, "900 K": 0.65}}, "undoped_carriers_of_each_sign_per_cm3": {"300 K": 1400000000000000.0, "600 K": 3.2e+17, "900 K": 2.6e+18}, "fermi_level_above_the_conduction_band_bottom_eV": {"300 K": [-0.06, 0.0, 0.12, null], "600 K": [-0.18, -0.06, 0.1, null], "900 K": [-0.23, -0.14, 0.07, 0.49]}, "conductivity_mass_in_electron_masses": {"300 K": [0.28, 0.28, 0.3, null], "600 K": [0.29, 0.29, 0.31, null], "900 K": [0.31, 0.31, 0.32, 0.43]}, "seebeck_mass_in_electron_masses": {"300 K": [0.6, 0.6, 0.62, null], "600 K": [0.61, 0.62, 0.62, null], "900 K": [0.62, 0.62, 0.62, 0.7]}, "highest_power_factor_over_relaxation_time_1e10_W_per_m_K2_s": {"300 K": 7.1, "600 K": 19, "900 K": 33}, "doping_at_that_power_factor_per_cm3": {"300 K": 4e+19, "600 K": 1e+20, "900 K": 2e+20}, "seebeck_coefficient_at_that_power_factor_microvolt_per_K": {"300 K": -132, "600 K": -137, "900 K": -146}, "gap_of_these_bands_eV": 0.44}, "structure": {"cell": {"a": 4.068, "c": 16.987}, "sites": [["Ga", "4f", "1/3", "2/3", 0.1786], ["Te", "4f", "1/3", "2/3", 0.6044]], "relaxed_in": "r²SCAN+rVV10", "starting_structure": "a calculated one from the Materials Project"}, "ground_state": {"method": "r²SCAN+rVV10", "program": "dft", "energy_above_hull_meV_per_atom": 0, "magnetic_order": "none"}, "notes_on_the_results": {"notes": ["The undoped crystal's own electrons and holes change the coefficient by 10 μV/K or more up to 10¹⁸ per cm³ at 600 K and up to 10¹⁹ at 900 K, and the second set's often at heavier doping and lower temperature too. Those values hang on the gap, and on giving electrons and holes the same relaxation time. r²SCAN usually makes a gap too narrow. HSE06 gives these bands a gap of 0.78 eV.", "The bands have a gap of 0.44 eV, against a gap of 0.54 eV without spin–orbit coupling.", "The sums count the calculated bands' states within 1.2 eV of the band edges, with BoltzTraP2's limit on the Fermi function's argument (fd._FD_XMAX) set to 60. For the second set, our script finds the mean squared velocity at each energy in bins of 0.005 meV, on up to eight randomly shifted k-meshes.", "BoltzTraP2 interpolated the bands from 162 k-points that symmetry leaves distinct, and misses further points near the edges by about 1 meV. The crystal's lattice planes lie up to 17.0 Å apart, so each k-point near a band edge was put on a line of 12 across the zone, at right angles to those planes. As a check, the sums were repeated with lines of half as many, and with a Fourier series that is smoother from one line to the next, each time with other random shifts. That changes the given tables of Seebeck coefficients and conductivities by 3% or less, with a coefficient's size taken as at least 86 μV/K and at most 500. Any that it changes by over 5%, or doesn't give, is null, as is an axis's coefficient wherever its conductivity is. So is any mass or power factor that rests on one, or itself changes by over 10%, or whose best doping isn't settled.", "The undoped values hang on the gap, and the coefficient above all on the assumption that electrons and holes have the same relaxation time. At 600 and 900 K the two sets disagree even in its sign, so the bands alone don't settle it. At 300 K they hold only for a perfect crystal, since a real one's defects can outnumber so few carriers.", "A Seebeck coefficient is also null where the Fermi level would lie over 0.5 eV beyond the gap, which wasn't calculated."]}, "run_times": {"this_property": ["r²SCAN single point, 2 runs (8 atoms): 4 s (72 k-points) and 5 s (243 k-points) on 4 vCPUs (AMD EPYC).", "r²SCAN single point with band energies, 3 runs (8 atoms, 128 k-points): from 6 s (bands at 10 k-points) to 14 s (bands at 79 k-points) on 4 vCPUs (AMD EPYC), summing to 27 s.", "r²SCAN+SOC single point with band energies, 3 runs (8 atoms, 98 k-points): from 22 s (bands at 24 k-points) to 34 s (bands at 64 k-points) on 16 vCPUs (AMD EPYC), summing to 78 s.", "r²SCAN+SOC single point with band energies (8 atoms, 98 k-points, bands at 88 k-points): 11 min on 4 vCPUs (Intel Xeon).", "BoltzTraP2, band interpolation and Boltzmann transport, 3 runs (8 atoms, 9 bands): from 17 s (123 irreducible k-points) to 22 s (162 irreducible k-points) on 4 vCPUs (AMD EPYC), summing to 57 s.", "Together these used 71 vCPU-minutes."]}}